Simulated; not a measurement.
{"material": "amorphous Ti₀.₇Ga₀.₃O₁.₈₅ on 4H-SiC", "family": "amorphous insulators on GaN and silicon carbide", "design": {"channel": "4H-SiC", "host": "Ti", "guest": "Ga", "share": 0.3, "nitrogen": 0}, "what": "one periodic stack of amorphous Ti₀.₇Ga₀.₃O₁.₈₅ and 4H-SiC(0001), with two interfaces", "formula": "Ga10Ti24C120H24O75Si120", "method": "Quenched from the melt with the learned potential PET-MAD, and partly relaxed in r²SCAN with the channel's inner planes held. The barriers use this stack's line-up, HSE06 edges for the channel, and dielectric-dependent PBE0 edges for the vibrating glass. The channel is two mirrored halves, whose backs are capped with hydrogen and face each other across a gap.", "check_against_measurements": {"summary": "Barriers for holes were compared with 18 photoemission values from three groups, mostly of simple oxides on GaN. A change of insulator within one group's values was 0.63 eV off, against 1.03 eV for predicting no change, but among the metal oxides alone it was hardly better than predicting no change. Barriers for electrons failed the same check (1.6 eV off, no better than no change), and oxynitrides, the interface's own dipole and the other properties are unchecked.", "properties": {"barrier for holes": {"bar": "missed, with an error in a change of 0.63 eV, where 0.5 was allowed and predicting no change gives 1.03", "least_change_taken_as_resolved": "0.65 eV"}}, "failed": {"barrier for electrons": "an error in a change of 1.63 eV, against a bar of 0.50 and 1.60 for predicting no change"}}, "known_limit": "Against 12 measured cases on GaN and SiC, ten of this method's conduction edges were within about 0.8 eV, as often high as low. MgO's was about 3 eV too low, and that of an oxide of Al and Ti 1.5 eV too high. So a change in the barrier for electrons between insulators was no better than predicting none.", "caveats": ["By our own rule, a cell is partly crystallised if its cations' strongest Bragg peak is over half a perfect crystal's. Glassy ones have 0.15 to 0.4 of it, and some lie between.", "The hybrid's gaps of these glasses can miss those of real films by about 2 eV either way. Silica's is 9.9 eV against a measured 8.9 (Afanas'ev and Stesmans, 2000), and MgO's barriers on GaN are 2.3 eV for holes and 0.1 for electrons, against a measured 1.2 and 2.8 (Supardan and colleagues, 2019)."], "quench_ps": 13.8, "partly_crystallised": false, "strongest_bragg_peak_of_the_cations": 0.427, "barriers_ev": {"electrons": -0.13, "holes": 2.013}, "r2scan_gap_at_one_k_point_ev": 1.366, "largest_force_left_ev_angstrom": 0.274, "structure_from_learned_potential": {"lattice_angstrom": [[9.228, 5.328, 0.0], [-9.228, 5.328, 0.0], [0.0, 0.0, 45.118]], "sites_fractional": [["Si", 0.0028, 0.5022, 0.6074], ["Si", 0.168, 0.8353, 0.607], ["Si", 0.0003, 0.001, 0.6066], ["Si", 0.1675, 0.3362, 0.6078], ["Si", 0.3353, 0.6672, 0.6061], ["Si", 0.3347, 0.1677, 0.6062], ["Si", 0.4956, 0.495, 0.6073], ["Si", 0.6713, 0.8317, 0.6079], ["Si", 0.5001, 0.0019, 0.6073], ["Si", 0.6671, 0.3328, 0.6076], ["Si", 0.8343, 0.6667, 0.6078], ["Si", 0.8298, 0.1642, 0.6087], ["C", 0.1681, 0.6687, 0.5931], ["C", 0.3336, 0.0002, 0.5931], ["C", 0.1666, 0.1685, 0.5936], ["C", 0.3325, 0.5001, 0.5924], ["C", 0.5038, 0.8348, 0.5945], ["C", 0.5017, 0.3323, 0.5929], ["C", 0.6659, 0.6633, 0.5939], ["C", 0.8341, 0.0009, 0.5936], ["C", 0.6671, 0.1673, 0.5933], ["C", 0.8347, 0.5005, 0.5942], ["C", 1.0, 0.8338, 0.5931], ["C", 0.9981, 0.3323, 0.5946], ["Si", 0.1667, 0.667, 0.5515], ["Si", 0.3334, 1.0, 0.5515], ["Si", 0.1664, 0.1671, 0.5516], ["Si", 0.333, 0.4998, 0.5513], ["Si", 0.501, 0.8337, 0.552], ["Si", 0.5005, 0.3331, 0.5514], ["Si", 0.6665, 0.666, 0.5519], ["Si", 0.8334, 0.0003, 0.5518], ["Si", 0.6668, 0.1669, 0.5517], ["Si", 0.8335, 0.5001, 0.5519], ["Si", 0.9998, 0.8333, 0.5515], ["Si", 0.9994, 0.3329, 0.5521], ["C", 0.1667, 0.5, 0.5378], ["C", 0.3333, 0.8333, 0.5378], ["C", 0.1667, 1.0, 0.5378], ["C", 0.3333, 0.3333, 0.5378], ["C", 0.5, 0.6667, 0.5378], ["C", 0.5, 0.1667, 0.5378], ["C", 0.6667, 0.5, 0.5378], ["C", 0.8333, 0.8333, 0.5378], ["C", 0.6667, 1.0, 0.5378], ["C", 0.8333, 0.3333, 0.5378], ["C", 0.0, 0.6667, 0.5378], ["C", 0.0, 0.1667, 0.5378], ["Si", 0.1667, 0.5, 0.4958], ["Si", 0.3333, 0.8333, 0.4958], ["Si", 0.1667, 1.0, 0.4958], ["Si", 0.3333, 0.3333, 0.4958], ["Si", 0.5, 0.6667, 0.4958], ["Si", 0.5, 0.1667, 0.4958], ["Si", 0.6667, 0.5, 0.4958], ["Si", 0.8333, 0.8333, 0.4958], ["Si", 0.6667, 1.0, 0.4958], ["Si", 0.8333, 0.3333, 0.4958], ["Si", 0.0, 0.6667, 0.4958], ["Si", 0.0, 0.1667, 0.4958], ["C", 0.1667, 0.6667, 0.4818], ["C", 0.3333, 0.0, 0.4818], ["C", 0.1667, 0.1667, 0.4818], ["C", 0.3333, 0.5, 0.4818], ["C", 0.5, 0.8333, 0.4818], ["C", 0.5, 0.3333, 0.4818], ["C", 0.6667, 0.6667, 0.4818], ["C", 0.8333, 0.0, 0.4818], ["C", 0.6667, 0.1667, 0.4818], ["C", 0.8333, 0.5, 0.4818], ["C", 0.0, 0.8333, 0.4818], ["C", 0.0, 0.3333, 0.4818], ["Si", 0.1667, 0.6667, 0.44], ["Si", 0.3333, 0.0, 0.44], ["Si", 0.1667, 0.1667, 0.44], ["Si", 0.3333, 0.5, 0.44], ["Si", 0.5, 0.8333, 0.44], ["Si", 0.5, 0.3333, 0.44], ["Si", 0.6667, 0.6667, 0.44], ["Si", 0.8333, 0.0, 0.44], ["Si", 0.6667, 0.1667, 0.44], ["Si", 0.8333, 0.5, 0.44], ["Si", 0.0, 0.8333, 0.44], ["Si", 0.0, 0.3333, 0.44], ["C", 1.0, 0.5, 0.4261], ["C", 0.1667, 0.8333, 0.4261], ["C", 0.0, 0.0, 0.4261], ["C", 0.1667, 0.3333, 0.4261], ["C", 0.3333, 0.6667, 0.4261], ["C", 0.3333, 0.1667, 0.4261], ["C", 0.5, 0.5, 0.4261], ["C", 0.6667, 0.8333, 0.4261], ["C", 0.5, 1.0, 0.4261], ["C", 0.6667, 0.3333, 0.4261], ["C", 0.8333, 0.6667, 0.4261], ["C", 0.8333, 0.1667, 0.4261], ["Si", 1.0, 0.5, 0.3842], ["Si", 0.1667, 0.8333, 0.3842], ["Si", 0.0, 0.0, 0.3842], ["Si", 0.1667, 0.3333, 0.3842], ["Si", 0.3333, 0.6667, 0.3842], ["Si", 0.3333, 0.1667, 0.3842], ["Si", 0.5, 0.5, 0.3842], ["Si", 0.6667, 0.8333, 0.3842], ["Si", 0.5, 1.0, 0.3842], ["Si", 0.6667, 0.3333, 0.3842], ["Si", 0.8333, 0.6667, 0.3842], ["Si", 0.8333, 0.1667, 0.3842], ["C", 0.1667, 0.6667, 0.3702], ["C", 0.3333, 0.0, 0.3702], ["C", 0.1667, 0.1667, 0.3702], ["C", 0.3333, 0.5, 0.3702], ["C", 0.5, 0.8333, 0.3702], ["C", 0.5, 0.3333, 0.3702], ["C", 0.6667, 0.6667, 0.3702], ["C", 0.8333, 0.0, 0.3702], ["C", 0.6667, 0.1667, 0.3702], ["C", 0.8333, 0.5, 0.3702], ["C", 0.0, 0.8333, 0.3702], ["C", 0.0, 0.3333, 0.3702], ["H", 0.1667, 0.6667, 0.3465], ["H", 0.3333, 0.0, 0.3465], ["H", 0.1667, 0.1667, 0.3465], ["H", 0.3333, 0.5, 0.3465], ["H", 0.5, 0.8333, 0.3465], ["H", 0.5, 0.3333, 0.3465], ["H", 0.6667, 0.6667, 0.3465], ["H", 0.8333, 0.0, 0.3465], ["H", 0.6667, 0.1667, 0.3465], ["H", 0.8333, 0.5, 0.3465], ["H", 0.0, 0.8333, 0.3465], ["H", 0.0, 0.3333, 0.3465], ["Si", 0.998, 0.5, 0.9998], ["Si", 0.1646, 0.8311, 0.0002], ["Si", 0.9968, 0.9974, 0.0016], ["Si", 0.1657, 0.3311, 0.9989], ["Si", 0.3289, 0.667, 0.9982], ["Si", 0.3289, 0.1651, 0.0007], ["Si", 0.5015, 0.505, 0.9994], ["Si", 0.6659, 0.8327, 0.9995], ["Si", 0.496, 0.0027, 0.9981], ["Si", 0.6693, 0.3351, 0.9998], ["Si", 0.8322, 0.6659, 0.0008], ["Si", 0.8315, 0.1624, 0.0001], ["C", 0.1643, 0.6654, 0.0142], ["C", 0.3303, 0.9992, 0.0141], ["C", 0.1638, 0.1653, 0.0147], ["C", 0.3323, 0.5007, 0.0128], ["C", 0.4986, 0.8344, 0.0122], ["C", 0.4993, 0.3342, 0.0126], ["C", 0.667, 0.6681, 0.0143], ["C", 0.8308, 0.9974, 0.0148], ["C", 0.6657, 0.1664, 0.0132], ["C", 0.8332, 0.5006, 0.0146], ["C", 0.9988, 0.8318, 0.0144], ["C", 0.9984, 0.3326, 0.0129], ["Si", 0.1664, 0.6664, 0.0556], ["Si", 0.3329, 0.9996, 0.0557], ["Si", 0.1662, 0.1666, 0.056], ["Si", 0.3331, 0.5003, 0.055], ["Si", 0.4997, 0.8336, 0.0548], ["Si", 0.5, 0.3337, 0.0552], ["Si", 0.6666, 0.6671, 0.0559], ["Si", 0.8326, 0.9994, 0.0561], ["Si", 0.6664, 0.1664, 0.0553], ["Si", 0.8335, 0.5002, 0.056], ["Si", 1.0, 0.833, 0.056], ["Si", 0.9998, 0.3333, 0.0552], ["C", 0.1667, 0.5, 0.0696], ["C", 0.3333, 0.8333, 0.0696], ["C", 0.1667, 1.0, 0.0696], ["C", 0.3333, 0.3333, 0.0696], ["C", 0.5, 0.6667, 0.0696], ["C", 0.5, 0.1667, 0.0696], ["C", 0.6667, 0.5, 0.0696], ["C", 0.8333, 0.8333, 0.0696], ["C", 0.6667, 1.0, 0.0696], ["C", 0.8333, 0.3333, 0.0696], ["C", 0.0, 0.6667, 0.0696], ["C", 0.0, 0.1667, 0.0696], ["Si", 0.1667, 0.5, 0.1116], ["Si", 0.3333, 0.8333, 0.1116], ["Si", 0.1667, 1.0, 0.1116], ["Si", 0.3333, 0.3333, 0.1116], ["Si", 0.5, 0.6667, 0.1116], ["Si", 0.5, 0.1667, 0.1116], ["Si", 0.6667, 0.5, 0.1116], ["Si", 0.8333, 0.8333, 0.1116], ["Si", 0.6667, 1.0, 0.1116], ["Si", 0.8333, 0.3333, 0.1116], ["Si", 0.0, 0.6667, 0.1116], ["Si", 0.0, 0.1667, 0.1116], ["C", 0.1667, 0.6667, 0.1256], ["C", 0.3333, 0.0, 0.1256], ["C", 0.1667, 0.1667, 0.1256], ["C", 0.3333, 0.5, 0.1256], ["C", 0.5, 0.8333, 0.1256], ["C", 0.5, 0.3333, 0.1256], ["C", 0.6667, 0.6667, 0.1256], ["C", 0.8333, 0.0, 0.1256], ["C", 0.6667, 0.1667, 0.1256], ["C", 0.8333, 0.5, 0.1256], ["C", 0.0, 0.8333, 0.1256], ["C", 0.0, 0.3333, 0.1256], ["Si", 0.1667, 0.6667, 0.1674], ["Si", 0.3333, 0.0, 0.1674], ["Si", 0.1667, 0.1667, 0.1674], ["Si", 0.3333, 0.5, 0.1674], ["Si", 0.5, 0.8333, 0.1674], ["Si", 0.5, 0.3333, 0.1674], ["Si", 0.6667, 0.6667, 0.1674], ["Si", 0.8333, 0.0, 0.1674], ["Si", 0.6667, 0.1667, 0.1674], ["Si", 0.8333, 0.5, 0.1674], ["Si", 0.0, 0.8333, 0.1674], ["Si", 0.0, 0.3333, 0.1674], ["C", 1.0, 0.5, 0.1813], ["C", 0.1667, 0.8333, 0.1813], ["C", 0.0, 0.0, 0.1813], ["C", 0.1667, 0.3333, 0.1813], ["C", 0.3333, 0.6667, 0.1813], ["C", 0.3333, 0.1667, 0.1813], ["C", 0.5, 0.5, 0.1813], ["C", 0.6667, 0.8333, 0.1813], ["C", 0.5, 1.0, 0.1813], ["C", 0.6667, 0.3333, 0.1813], ["C", 0.8333, 0.6667, 0.1813], ["C", 0.8333, 0.1667, 0.1813], ["Si", 1.0, 0.5, 0.2232], ["Si", 0.1667, 0.8333, 0.2232], ["Si", 0.0, 0.0, 0.2232], ["Si", 0.1667, 0.3333, 0.2232], ["Si", 0.3333, 0.6667, 0.2232], ["Si", 0.3333, 0.1667, 0.2232], ["Si", 0.5, 0.5, 0.2232], ["Si", 0.6667, 0.8333, 0.2232], ["Si", 0.5, 1.0, 0.2232], ["Si", 0.6667, 0.3333, 0.2232], ["Si", 0.8333, 0.6667, 0.2232], ["Si", 0.8333, 0.1667, 0.2232], ["C", 0.1667, 0.6667, 0.2372], ["C", 0.3333, 0.0, 0.2372], ["C", 0.1667, 0.1667, 0.2372], ["C", 0.3333, 0.5, 0.2372], ["C", 0.5, 0.8333, 0.2372], ["C", 0.5, 0.3333, 0.2372], ["C", 0.6667, 0.6667, 0.2372], ["C", 0.8333, 0.0, 0.2372], ["C", 0.6667, 0.1667, 0.2372], ["C", 0.8333, 0.5, 0.2372], ["C", 0.0, 0.8333, 0.2372], ["C", 0.0, 0.3333, 0.2372], ["H", 0.1667, 0.6667, 0.2609], ["H", 0.3333, 0.0, 0.2609], ["H", 0.1667, 0.1667, 0.2609], ["H", 0.3333, 0.5, 0.2609], ["H", 0.5, 0.8333, 0.2609], ["H", 0.5, 0.3333, 0.2609], ["H", 0.6667, 0.6667, 0.2609], ["H", 0.8333, 0.0, 0.2609], ["H", 0.6667, 0.1667, 0.2609], ["H", 0.8333, 0.5, 0.2609], ["H", 0.0, 0.8333, 0.2609], ["H", 0.0, 0.3333, 0.2609], ["Ti", 0.0124, 0.669, 0.6738], ["O", 0.4012, 0.8017, 0.8616], ["O", 0.4842, 0.0176, 0.9628], ["O", 0.3431, 0.0142, 0.839], ["O", 0.6682, 0.2244, 0.7012], ["O", 0.3131, 0.1578, 0.9642], ["O", 0.2917, 0.1848, 0.7975], ["Ti", 0.8703, 0.563, 0.7664], ["Ti", 0.3453, 0.3289, 0.672], ["Ti", 0.5547, 0.5283, 0.8373], ["Ti", 0.9553, 0.3006, 0.8273], ["O", 0.2595, 0.2728, 0.9052], ["O", 0.5417, 0.792, 0.9072], ["O", 0.9969, 0.6697, 0.9206], ["O", 0.8489, 0.541, 0.6943], ["O", 0.7235, 0.0688, 0.9082], ["O", 0.565, 0.9332, 0.8126], ["O", 0.522, 0.5348, 0.9636], ["O", 0.8004, 0.8715, 0.7023], ["Ti", 0.5965, 0.6394, 0.7725], ["O", 0.1647, 0.3155, 0.9635], ["O", 0.8402, 0.3659, 0.8451], ["O", 0.8458, 0.6742, 0.6445], ["O", 0.6718, 0.332, 0.6441], ["Ga", 0.0881, 0.1754, 0.8829], ["O", 0.0239, 0.8389, 0.6866], ["O", 0.9936, 0.5085, 0.9631], ["Ga", 0.1597, 0.1662, 0.9421], ["O", 0.7009, 0.8313, 0.6435], ["O", 0.1575, 0.8241, 0.9635], ["O", 0.9742, 0.2514, 0.8671], ["O", 0.0858, 0.4472, 0.8058], ["O", 0.8295, 0.3772, 0.9066], ["O", 0.1668, 0.8428, 0.6433], ["O", 0.1931, 0.5068, 0.7461], ["O", 0.9878, 0.1172, 0.9175], ["O", 0.5573, 0.4587, 0.801], ["O", 0.0531, 0.7069, 0.8559], ["Ti", 0.6386, 0.2008, 0.7482], ["Ga", 0.6652, 0.8815, 0.7265], ["O", 0.827, 0.1337, 0.9642], ["O", 0.1561, 0.9915, 0.9218], ["Ti", 0.7982, 0.2346, 0.8834], ["O", 0.5024, 0.0117, 0.6434], ["Ga", 0.1574, 0.6501, 0.9403], ["O", 0.5712, 0.1992, 0.7927], ["O", 0.6172, 0.7073, 0.8151], ["O", 0.6945, 0.3564, 0.964], ["O", 0.4722, 0.54, 0.9059], ["Ti", 0.8149, 0.0021, 0.937], ["Ti", 0.9958, 0.83, 0.9354], ["O", 0.2712, 0.7419, 0.8113], ["Ti", 0.5236, 0.946, 0.8926], ["Ti", 0.6297, 0.655, 0.9331], ["O", 0.8348, 0.6659, 0.964], ["Ti", 0.1849, 0.5974, 0.7802], ["O", 0.6176, 0.1126, 0.863], ["O", 0.3949, 0.6364, 0.7849], ["O", 0.4734, 0.2079, 0.9135], ["O", 0.3252, 0.165, 0.6423], ["Ti", 0.1938, 0.5273, 0.6662], ["O", 0.516, 0.3862, 0.6929], ["O", 0.3118, 0.6684, 0.9627], ["Ga", 0.7177, 0.9905, 0.7865], ["O", 0.6776, 0.8324, 0.9626], ["Ti", 0.4589, 0.3492, 0.8989], ["O", 0.7955, 0.3761, 0.755], ["O", 0.7186, 0.5741, 0.8572], ["O", 0.0002, 0.9945, 0.6437], ["O", 0.2242, 0.1621, 0.6903], ["O", 0.9912, 0.9901, 0.9649], ["O", 0.8231, 0.8224, 0.9201], ["O", 0.8573, 0.148, 0.8051], ["Ga", 0.5339, 0.083, 0.8252], ["O", 0.0218, 0.5178, 0.6439], ["O", 0.6657, 0.0413, 0.7504], ["O", 0.6738, 0.5125, 0.9181], ["O", 0.8091, 0.1489, 0.6449], ["O", 0.2953, 0.4635, 0.6924], ["Ti", 0.38, 0.6347, 0.8894], ["O", 0.4417, 0.3273, 0.8565], ["Ti", 0.8167, 0.491, 0.9373], ["Ti", 0.6772, 0.3871, 0.683], ["O", 0.0671, 0.6563, 0.7629], ["O", 0.3284, 0.6599, 0.6426], ["O", 0.4725, 0.4685, 0.6422], ["O", 0.3666, 0.9203, 0.9089], ["O", 0.6009, 0.9435, 0.6942], ["Ti", 0.4454, 0.728, 0.8208], ["O", 0.2144, 0.5911, 0.9055], ["O", 0.4015, 0.57, 0.8492], ["O", 0.4743, 0.2024, 0.7429], ["O", 0.7381, 0.6159, 0.7557], ["O", 0.5204, 0.6873, 0.7332], ["Ti", 0.8459, 0.8379, 0.6678], ["O", 0.1103, 0.0985, 0.8502], ["O", 0.8679, 0.577, 0.8065], ["O", 0.1486, 0.6354, 0.6907], ["Ga", 0.1676, 0.0065, 0.6654], ["Ti", 0.4483, 0.2851, 0.777], ["Ti", 0.6492, 0.0865, 0.6706], ["O", 0.7244, 0.848, 0.7662], ["Ga", 0.2392, 0.8161, 0.846], ["O", 0.1732, 0.3517, 0.6441], ["Ti", 0.3522, 0.5162, 0.7318], ["Ga", 0.3568, 0.0414, 0.9379], ["O", 0.4257, 0.4288, 0.7545], ["Ti", 0.8778, 0.5632, 0.8452], ["Ga", 0.2885, 0.1561, 0.8377]]}, "structure_after_r2scan": {"lattice_angstrom": [[9.228, 5.328, 0.0], [-9.228, 5.328, 0.0], [0.0, 0.0, 45.118]], "sites_fractional": [["Si", 0.0001, 0.5019, 0.6071], ["Si", 0.1658, 0.8342, 0.6071], ["Si", 0.9982, 0.0007, 0.6062], ["Si", 0.1664, 0.3355, 0.6072], ["Si", 0.3332, 0.6666, 0.6071], ["Si", 0.3324, 0.1666, 0.6064], ["Si", 0.5, 0.4942, 0.6081], ["Si", 0.6686, 0.832, 0.6076], ["Si", 0.4991, 0.0015, 0.6071], ["Si", 0.6653, 0.3321, 0.606], ["Si", 0.8332, 0.6681, 0.6066], ["Si", 0.83, 0.1668, 0.6078], ["C", 0.167, 0.668, 0.5934], ["C", 0.3322, 0.9996, 0.5934], ["C", 0.1653, 0.1679, 0.5934], ["C", 0.3352, 0.5004, 0.5938], ["C", 0.501, 0.8337, 0.5946], ["C", 0.4991, 0.331, 0.5926], ["C", 0.6645, 0.6639, 0.5938], ["C", 0.8324, 0.0012, 0.5936], ["C", 0.6658, 0.1664, 0.5927], ["C", 0.8333, 0.501, 0.5936], ["C", 0.9995, 0.8344, 0.5928], ["C", 0.9985, 0.3336, 0.5942], ["Si", 0.1667, 0.667, 0.5515], ["Si", 0.3331, 0.9999, 0.5515], ["Si", 0.1662, 0.167, 0.5515], ["Si", 0.334, 0.5001, 0.5518], ["Si", 0.5003, 0.8333, 0.552], ["Si", 0.4997, 0.3328, 0.5512], ["Si", 0.6658, 0.6658, 0.5518], ["Si", 0.833, 0.0003, 0.5516], ["Si", 0.6664, 0.1665, 0.5513], ["Si", 0.8335, 0.5003, 0.5515], ["Si", 0.9999, 0.8334, 0.5513], ["Si", 0.9995, 0.3332, 0.5518], ["C", 0.1667, 0.5, 0.5378], ["C", 0.3333, 0.8333, 0.5378], ["C", 0.1667, 1.0, 0.5378], ["C", 0.3333, 0.3333, 0.5378], ["C", 0.5, 0.6667, 0.5378], ["C", 0.5, 0.1667, 0.5378], ["C", 0.6667, 0.5, 0.5378], ["C", 0.8333, 0.8333, 0.5378], ["C", 0.6667, 1.0, 0.5378], ["C", 0.8333, 0.3333, 0.5378], ["C", 0.0, 0.6667, 0.5378], ["C", 0.0, 0.1667, 0.5378], ["Si", 0.1667, 0.5, 0.4958], ["Si", 0.3333, 0.8333, 0.4958], ["Si", 0.1667, 1.0, 0.4958], ["Si", 0.3333, 0.3333, 0.4958], ["Si", 0.5, 0.6667, 0.4958], ["Si", 0.5, 0.1667, 0.4958], ["Si", 0.6667, 0.5, 0.4958], ["Si", 0.8333, 0.8333, 0.4958], ["Si", 0.6667, 1.0, 0.4958], ["Si", 0.8333, 0.3333, 0.4958], ["Si", 0.0, 0.6667, 0.4958], ["Si", 0.0, 0.1667, 0.4958], ["C", 0.1667, 0.6667, 0.4818], ["C", 0.3333, 0.0, 0.4818], ["C", 0.1667, 0.1667, 0.4818], ["C", 0.3333, 0.5, 0.4818], ["C", 0.5, 0.8333, 0.4818], ["C", 0.5, 0.3333, 0.4818], ["C", 0.6667, 0.6667, 0.4818], ["C", 0.8333, 0.0, 0.4818], ["C", 0.6667, 0.1667, 0.4818], ["C", 0.8333, 0.5, 0.4818], ["C", 0.0, 0.8333, 0.4818], ["C", 0.0, 0.3333, 0.4818], ["Si", 0.1667, 0.6667, 0.44], ["Si", 0.3333, 0.0, 0.44], ["Si", 0.1667, 0.1667, 0.44], ["Si", 0.3333, 0.5, 0.44], ["Si", 0.5, 0.8333, 0.44], ["Si", 0.5, 0.3333, 0.44], ["Si", 0.6667, 0.6667, 0.44], ["Si", 0.8333, 0.0, 0.44], ["Si", 0.6667, 0.1667, 0.44], ["Si", 0.8333, 0.5, 0.44], ["Si", 0.0, 0.8333, 0.44], ["Si", 0.0, 0.3333, 0.44], ["C", 1.0, 0.5, 0.4261], ["C", 0.1667, 0.8333, 0.4261], ["C", 0.0, 0.0, 0.4261], ["C", 0.1667, 0.3333, 0.4261], ["C", 0.3333, 0.6667, 0.4261], ["C", 0.3333, 0.1667, 0.4261], ["C", 0.5, 0.5, 0.4261], ["C", 0.6667, 0.8333, 0.4261], ["C", 0.5, 1.0, 0.4261], ["C", 0.6667, 0.3333, 0.4261], ["C", 0.8333, 0.6667, 0.4261], ["C", 0.8333, 0.1667, 0.4261], ["Si", 1.0, 0.5, 0.3842], ["Si", 0.1667, 0.8333, 0.3842], ["Si", 0.0, 0.0, 0.3842], ["Si", 0.1667, 0.3333, 0.3842], ["Si", 0.3333, 0.6667, 0.3842], ["Si", 0.3333, 0.1667, 0.3842], ["Si", 0.5, 0.5, 0.3842], ["Si", 0.6667, 0.8333, 0.3842], ["Si", 0.5, 1.0, 0.3842], ["Si", 0.6667, 0.3333, 0.3842], ["Si", 0.8333, 0.6667, 0.3842], ["Si", 0.8333, 0.1667, 0.3842], ["C", 0.1667, 0.6667, 0.3702], ["C", 0.3333, 0.0, 0.3702], ["C", 0.1667, 0.1667, 0.3702], ["C", 0.3333, 0.5, 0.3702], ["C", 0.5, 0.8333, 0.3702], ["C", 0.5, 0.3333, 0.3702], ["C", 0.6667, 0.6667, 0.3702], ["C", 0.8333, 0.0, 0.3702], ["C", 0.6667, 0.1667, 0.3702], ["C", 0.8333, 0.5, 0.3702], ["C", 0.0, 0.8333, 0.3702], ["C", 0.0, 0.3333, 0.3702], ["H", 0.1667, 0.6667, 0.3465], ["H", 0.3333, 0.0, 0.3465], ["H", 0.1667, 0.1667, 0.3465], ["H", 0.3333, 0.5, 0.3465], ["H", 0.5, 0.8333, 0.3465], ["H", 0.5, 0.3333, 0.3465], ["H", 0.6667, 0.6667, 0.3465], ["H", 0.8333, 0.0, 0.3465], ["H", 0.6667, 0.1667, 0.3465], ["H", 0.8333, 0.5, 0.3465], ["H", 0.0, 0.8333, 0.3465], ["H", 0.0, 0.3333, 0.3465], ["Si", 0.9999, 0.4992, 0.0003], ["Si", 0.166, 0.8307, 0.0006], ["Si", 0.9985, 0.9965, 0.002], ["Si", 0.1673, 0.331, 0.9994], ["Si", 0.3301, 0.6661, 0.9986], ["Si", 0.3307, 0.1641, 0.0011], ["Si", 0.5023, 0.5036, 0.9999], ["Si", 0.6673, 0.8315, 0.0002], ["Si", 0.4976, 0.0013, 0.9986], ["Si", 0.6709, 0.3335, 0.0004], ["Si", 0.8328, 0.6642, 0.0008], ["Si", 0.8333, 0.1616, 0.0007], ["C", 0.1657, 0.6651, 0.0143], ["C", 0.3317, 0.9984, 0.0143], ["C", 0.1655, 0.1648, 0.0147], ["C", 0.3335, 0.5002, 0.013], ["C", 0.4998, 0.8333, 0.0123], ["C", 0.5008, 0.3332, 0.0126], ["C", 0.668, 0.6666, 0.0145], ["C", 0.8325, 0.9965, 0.0151], ["C", 0.6671, 0.165, 0.0135], ["C", 0.8344, 0.4998, 0.0147], ["C", 0.9995, 0.8305, 0.0143], ["C", 0.9999, 0.3319, 0.0132], ["Si", 0.1665, 0.6663, 0.0558], ["Si", 0.3329, 0.9993, 0.0558], ["Si", 0.1664, 0.1663, 0.0561], ["Si", 0.3333, 0.5002, 0.0552], ["Si", 0.4999, 0.8333, 0.0549], ["Si", 0.5002, 0.3335, 0.0553], ["Si", 0.6669, 0.6668, 0.056], ["Si", 0.8328, 0.9991, 0.0563], ["Si", 0.6667, 0.1662, 0.0555], ["Si", 0.8337, 0.5001, 0.0561], ["Si", 0.9999, 0.8326, 0.056], ["Si", 1.0, 0.3332, 0.0554], ["C", 0.1667, 0.5, 0.0696], ["C", 0.3333, 0.8333, 0.0696], ["C", 0.1667, 1.0, 0.0696], ["C", 0.3333, 0.3333, 0.0696], ["C", 0.5, 0.6667, 0.0696], ["C", 0.5, 0.1667, 0.0696], ["C", 0.6667, 0.5, 0.0696], ["C", 0.8333, 0.8333, 0.0696], ["C", 0.6667, 1.0, 0.0696], ["C", 0.8333, 0.3333, 0.0696], ["C", 0.0, 0.6667, 0.0696], ["C", 0.0, 0.1667, 0.0696], ["Si", 0.1667, 0.5, 0.1116], ["Si", 0.3333, 0.8333, 0.1116], ["Si", 0.1667, 1.0, 0.1116], ["Si", 0.3333, 0.3333, 0.1116], ["Si", 0.5, 0.6667, 0.1116], ["Si", 0.5, 0.1667, 0.1116], ["Si", 0.6667, 0.5, 0.1116], ["Si", 0.8333, 0.8333, 0.1116], ["Si", 0.6667, 1.0, 0.1116], ["Si", 0.8333, 0.3333, 0.1116], ["Si", 0.0, 0.6667, 0.1116], ["Si", 0.0, 0.1667, 0.1116], ["C", 0.1667, 0.6667, 0.1256], ["C", 0.3333, 0.0, 0.1256], ["C", 0.1667, 0.1667, 0.1256], ["C", 0.3333, 0.5, 0.1256], ["C", 0.5, 0.8333, 0.1256], ["C", 0.5, 0.3333, 0.1256], ["C", 0.6667, 0.6667, 0.1256], ["C", 0.8333, 0.0, 0.1256], ["C", 0.6667, 0.1667, 0.1256], ["C", 0.8333, 0.5, 0.1256], ["C", 0.0, 0.8333, 0.1256], ["C", 0.0, 0.3333, 0.1256], ["Si", 0.1667, 0.6667, 0.1674], ["Si", 0.3333, 0.0, 0.1674], ["Si", 0.1667, 0.1667, 0.1674], ["Si", 0.3333, 0.5, 0.1674], ["Si", 0.5, 0.8333, 0.1674], ["Si", 0.5, 0.3333, 0.1674], ["Si", 0.6667, 0.6667, 0.1674], ["Si", 0.8333, 0.0, 0.1674], ["Si", 0.6667, 0.1667, 0.1674], ["Si", 0.8333, 0.5, 0.1674], ["Si", 0.0, 0.8333, 0.1674], ["Si", 0.0, 0.3333, 0.1674], ["C", 1.0, 0.5, 0.1813], ["C", 0.1667, 0.8333, 0.1813], ["C", 0.0, 0.0, 0.1813], ["C", 0.1667, 0.3333, 0.1813], ["C", 0.3333, 0.6667, 0.1813], ["C", 0.3333, 0.1667, 0.1813], ["C", 0.5, 0.5, 0.1813], ["C", 0.6667, 0.8333, 0.1813], ["C", 0.5, 1.0, 0.1813], ["C", 0.6667, 0.3333, 0.1813], ["C", 0.8333, 0.6667, 0.1813], ["C", 0.8333, 0.1667, 0.1813], ["Si", 1.0, 0.5, 0.2232], ["Si", 0.1667, 0.8333, 0.2232], ["Si", 0.0, 0.0, 0.2232], ["Si", 0.1667, 0.3333, 0.2232], ["Si", 0.3333, 0.6667, 0.2232], ["Si", 0.3333, 0.1667, 0.2232], ["Si", 0.5, 0.5, 0.2232], ["Si", 0.6667, 0.8333, 0.2232], ["Si", 0.5, 1.0, 0.2232], ["Si", 0.6667, 0.3333, 0.2232], ["Si", 0.8333, 0.6667, 0.2232], ["Si", 0.8333, 0.1667, 0.2232], ["C", 0.1667, 0.6667, 0.2372], ["C", 0.3333, 0.0, 0.2372], ["C", 0.1667, 0.1667, 0.2372], ["C", 0.3333, 0.5, 0.2372], ["C", 0.5, 0.8333, 0.2372], ["C", 0.5, 0.3333, 0.2372], ["C", 0.6667, 0.6667, 0.2372], ["C", 0.8333, 0.0, 0.2372], ["C", 0.6667, 0.1667, 0.2372], ["C", 0.8333, 0.5, 0.2372], ["C", 0.0, 0.8333, 0.2372], ["C", 0.0, 0.3333, 0.2372], ["H", 0.1667, 0.6667, 0.2609], ["H", 0.3333, 0.0, 0.2609], ["H", 0.1667, 0.1667, 0.2609], ["H", 0.3333, 0.5, 0.2609], ["H", 0.5, 0.8333, 0.2609], ["H", 0.5, 0.3333, 0.2609], ["H", 0.6667, 0.6667, 0.2609], ["H", 0.8333, 0.0, 0.2609], ["H", 0.6667, 0.1667, 0.2609], ["H", 0.8333, 0.5, 0.2609], ["H", 0.0, 0.8333, 0.2609], ["H", 0.0, 0.3333, 0.2609], ["Ti", 0.993, 0.6668, 0.6728], ["O", 0.4207, 0.8037, 0.8633], ["O", 0.4869, 0.0148, 0.9633], ["O", 0.3567, 0.0082, 0.8387], ["O", 0.639, 0.2653, 0.6939], ["O", 0.3147, 0.1543, 0.9645], ["O", 0.3359, 0.2139, 0.7983], ["Ti", 0.9027, 0.543, 0.7673], ["Ti", 0.3127, 0.3241, 0.6713], ["Ti", 0.5885, 0.5364, 0.8408], ["Ti", 0.9807, 0.2854, 0.8288], ["O", 0.2737, 0.2716, 0.9068], ["O", 0.5434, 0.785, 0.9107], ["O", 0.0027, 0.6651, 0.9208], ["O", 0.8113, 0.5523, 0.6911], ["O", 0.7316, 0.0578, 0.9103], ["O", 0.5886, 0.9387, 0.8149], ["O", 0.5236, 0.5312, 0.9638], ["O", 0.7951, 0.8902, 0.7008], ["Ti", 0.6481, 0.6451, 0.7777], ["O", 0.1681, 0.3176, 0.9639], ["O", 0.8663, 0.3512, 0.8476], ["O", 0.8383, 0.676, 0.6433], ["O", 0.6653, 0.3268, 0.6424], ["Ga", 0.1063, 0.1601, 0.8842], ["O", 0.0137, 0.8387, 0.6864], ["O", 0.9972, 0.5078, 0.9635], ["Ga", 0.167, 0.1701, 0.9432], ["O", 0.6921, 0.833, 0.6436], ["O", 0.1605, 0.8254, 0.9637], ["O", 0.9842, 0.2265, 0.8681], ["O", 0.1305, 0.4267, 0.8092], ["O", 0.8424, 0.3675, 0.9081], ["O", 0.1582, 0.8392, 0.6437], ["O", 0.2527, 0.4736, 0.7499], ["O", 0.9988, 0.1155, 0.9181], ["O", 0.5985, 0.473, 0.8046], ["O", 0.0762, 0.6955, 0.8554], ["Ti", 0.6499, 0.1929, 0.7331], ["Ga", 0.66, 0.8948, 0.7263], ["O", 0.8329, 0.1331, 0.9649], ["O", 0.1591, 0.9873, 0.9212], ["Ti", 0.816, 0.2239, 0.8855], ["O", 0.5022, 0.0129, 0.6433], ["Ga", 0.1628, 0.6471, 0.94], ["O", 0.5973, 0.2225, 0.803], ["O", 0.6572, 0.7188, 0.8192], ["O", 0.6988, 0.3513, 0.9645], ["O", 0.4869, 0.5382, 0.9058], ["Ti", 0.8266, 0.9999, 0.9391], ["Ti", 0.0011, 0.8265, 0.9353], ["O", 0.2953, 0.7238, 0.8121], ["Ti", 0.5287, 0.9404, 0.8961], ["Ti", 0.6385, 0.651, 0.9343], ["O", 0.8343, 0.6609, 0.9638], ["Ti", 0.2271, 0.568, 0.7812], ["O", 0.6304, 0.109, 0.8671], ["O", 0.4407, 0.6425, 0.7867], ["O", 0.48, 0.1967, 0.9145], ["O", 0.3189, 0.1643, 0.6428], ["Ti", 0.1825, 0.53, 0.6674], ["O", 0.4803, 0.4067, 0.6971], ["O", 0.3139, 0.6669, 0.963], ["Ga", 0.731, 0.9929, 0.7864], ["O", 0.6848, 0.8309, 0.9634], ["Ti", 0.4745, 0.345, 0.9009], ["O", 0.7901, 0.3624, 0.7497], ["O", 0.7546, 0.5726, 0.8585], ["O", 0.9963, 0.9961, 0.6433], ["O", 0.2057, 0.1583, 0.6898], ["O", 0.995, 0.989, 0.9651], ["O", 0.8282, 0.8178, 0.9205], ["O", 0.8823, 0.1407, 0.8047], ["Ga", 0.5534, 0.082, 0.8295], ["O", 0.0119, 0.5157, 0.6437], ["O", 0.6723, 0.0452, 0.7523], ["O", 0.679, 0.5025, 0.9186], ["O", 0.8137, 0.1653, 0.6441], ["O", 0.2725, 0.458, 0.692], ["Ti", 0.3914, 0.6312, 0.8906], ["O", 0.4667, 0.3312, 0.8584], ["Ti", 0.8229, 0.4825, 0.9381], ["Ti", 0.6384, 0.4254, 0.6758], ["O", 0.0954, 0.6093, 0.7631], ["O", 0.3213, 0.6589, 0.6437], ["O", 0.4985, 0.4669, 0.6442], ["O", 0.3649, 0.9069, 0.9108], ["O", 0.6378, 0.0318, 0.6991], ["Ti", 0.477, 0.7319, 0.8227], ["O", 0.2223, 0.5844, 0.9057], ["O", 0.4308, 0.5768, 0.8505], ["O", 0.492, 0.1837, 0.7465], ["O", 0.8135, 0.6495, 0.7637], ["O", 0.5064, 0.7067, 0.7218], ["Ti", 0.8382, 0.8454, 0.6674], ["O", 0.1385, 0.1026, 0.8498], ["O", 0.8966, 0.5362, 0.8071], ["O", 0.1221, 0.6275, 0.6914], ["Ga", 0.1606, 0.0028, 0.6648], ["Ti", 0.504, 0.2926, 0.7811], ["Ti", 0.6546, 0.1342, 0.6664], ["O", 0.7189, 0.8417, 0.7645], ["Ga", 0.2605, 0.8092, 0.8446], ["O", 0.1736, 0.3501, 0.6437], ["Ti", 0.4093, 0.5185, 0.7272], ["Ga", 0.3557, 0.0332, 0.9389], ["O", 0.5223, 0.4813, 0.754], ["Ti", 0.9036, 0.5465, 0.8462], ["Ga", 0.3178, 0.1631, 0.8376]]}, "definitions": "The barrier for holes is the channel's valence edge less the insulator's, and that for electrons is the insulator's conduction edge less the channel's. By our own rule, the glass's valence edge passes over one filled level for every 20 anions, which in oxides usually puts it 0.2 to 0.7 eV under the highest, and with nitrogen can put it further. Its conduction edge passes over up to as many empty levels that are spread over fewer than ten atoms.", "run_times": ["r²SCAN and HSE06 on the channel's crystal (8 atoms): 8 s on 16 vCPUs (Intel Xeon).", "melt, quench and vibrations of the glass with PET-MAD, 6 runs (114 atoms): 1,503 to 3,183 s each on 4 vCPUs (AMD EPYC, Intel Xeon).", "r²SCAN relaxation of the glass in the DFT code, 6 runs (114 atoms): 190 to 636 s each on 16 vCPUs (AMD EPYC).", "levels of the glass in the DFT code, once with HSE06 and twice with dielectric-dependent PBE0, 6 runs (114 atoms): 344 to 808 s each on 16 vCPUs (AMD EPYC).", "melt and quench of the insulator on the channel with PET-MAD, 10 runs (277 atoms): 732 to 2,500 s each on 16 vCPUs (AMD EPYC, Intel Xeon).", "r²SCAN relaxation of the stack in the DFT code, 10 runs (373 atoms): 135 to 520 s each on 16 vCPUs (AMD EPYC, Intel Xeon)."]}